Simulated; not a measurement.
{"material": "amorphous SiO₂/largely crystalline HfO₂ with an oxide layer of 75% Sc and 25% Bi", "family": "dipole layers between amorphous silica and largely crystalline hafnia", "design": {"dopant": "Bi", "codopant": "Sc", "share": 75}, "added_cations_1e14_per_cm2": {"Bi": 1.81, "Sc": 5.44}, "method": "Learned potentials made this structure. NEP89 quenched the two films, and PET-MAD relaxed them, and then, with every mass set to 25 u, melted the middle of the stack at 5000 K, held it at 3200 K for 4.5 ps, cooled it to 1400 K in 9 ps and then to 100 K, and relaxed it. r²SCAN at 500 eV (PAW, Γ point, dipole correction) then relaxed it for up to 12 steps, towards 0.12 eV/Å. Atoms tagged 0 stayed where the potentials put them, and those tagged 2 moved as one body. The undoped stacks' and crystalline oxides' values were calculated beforehand in the DFT code, with the same PAW files. A threshold shift is the vacuum step of a blank, which is the same stack with a layer of HfO₂, less this stack's.", "check_against_measurements": "This method missed its check: for six elements, differences between mean shifts were 0.32 V off, where 0.25 was allowed and predicting no change gives 0.44. That supports a large change's direction, and not its size. The other quantities are unchecked. No measured shift was compared for Bi. Measured with Sc alone, in other stacks: −0.05 V for a whole film of its oxide, with fixed charge taken out (Adachi et al., ECS Transactions 11(4), 157, 2007).", "limits": "There is no silicon channel, gate metal or fixed charge, and the layer was put at the interface by hand. The potentials have no explicit long-range electrostatics. PET-MAD's energies favour large dipoles more than r²SCAN's do, so it probably exaggerates differences between layers. The slab's free faces can set its gap. The melt's height is fixed by an assumed volume for each oxide, which the added thickness mostly repeats.", "note": "This is one small glass. Its step scatters from glass to glass by 0.6 to 1.2 V, depending on the layer, so only the mean of many is a prediction. A state's shares are as the DFT code divides it among the atoms, and another division would give other shares.", "zero_of_the_shifts": "The blank only adds HfO₂ to HfO₂, which should shift nothing, yet its vacuum step lies 0.26 ± 0.05 V from that of the stack with no layer, for an unknown cause. So the zero of these shifts is unsure by about that much, and those from the blank were mostly more negative than the measured ones.", "threshold_shift_of_all_cells_V": {"mean": -0.292, "standard_error": 0.066, "cells": 126, "mean_from_the_stack_with_no_layer": -0.022}, "r2SCAN": {"vacuum_step_hafnia_less_silica_eV": -0.716, "slab_gap_eV": 4.239, "highest_filled_state_shares": {"Si": 0.0, "O": 0.94, "Hf": 0.05, "Sc": 0.01, "Bi": 0.0}, "lowest_empty_state_shares": {"Si": 0.13, "O": 0.48, "Hf": 0.29, "Sc": 0.08, "Bi": 0.02}, "threshold_shift_V": -0.677, "largest_force_left_eV_per_angstrom": 0.086, "dopants": {"Bi": {"effective_coordination_number": 3.08, "oxygen_bond_angstrom": 2.16, "share_of_its_oxygens_on_Si": 0.17, "share_of_its_oxygens_on_Hf": 0.83}, "Sc": {"effective_coordination_number": 5.31, "oxygen_bond_angstrom": 2.102, "share_of_its_oxygens_on_Si": 0.23, "share_of_its_oxygens_on_Hf": 0.81}}, "Si_O_Si_bridges": 42, "oxygens_on_one_Si": 11, "O_O_bonds": 0}, "structure_from_the_learned_potentials": {"cell_angstrom": [10.5, 10.5, 29.0], "elements": "Si O O O O O O O O O Si Si O Si O O O O O Si O O Si Si Si O O Si O O O O O Si Si Si Si O O O Si O Si O O Si O Si O O O O O O O Si Si O O Si O Si Si O O Si O O O O O Si Hf Hf O Hf Hf O O O Hf O Hf O O O O O O O O O O O Hf Hf O O O O O O O O O O O Hf O O O Hf O Hf Hf O Hf O O Hf O Hf Hf O O Hf O O Hf O O Hf Hf O Hf O O O Hf O Hf O O Hf O O O O Sc Sc Sc O O O Sc Bi O Sc Bi Sc O O O O", "tags": "01001000000011111010000110011010001111010101011010101011001001100001111011121212221222222221112211222112122112121211121212221112211121211112122111111111111111111111", "positions_angstrom": [[1.001, 0.464, 6.29], [0.499, 0.398, 10.894], [0.733, 9.462, 5.664], [10.414, 1.648, 5.949], [2.638, 9.182, 11.847], [9.079, 9.995, 8.627], [3.467, 5.588, 7.502], [7.79, 6.24, 5.302], [2.524, 7.428, 5.677], [0.857, 7.606, 7.615], [3.625, 1.691, 6.754], [9.263, 5.832, 5.885], [7.444, 3.751, 12.701], [3.911, 8.983, 12.879], [4.041, 2.39, 12.931], [6.596, 1.376, 12.31], [8.98, 5.798, 11.941], [1.061, 4.887, 7.852], [0.056, 8.878, 15.556], [0.24, 6.236, 8.245], [2.949, 3.075, 7.24], [9.174, 3.035, 7.982], [0.988, 7.881, 6.013], [9.308, 5.31, 10.45], [1.378, 4.189, 10.893], [4.939, 6.402, 5.354], [7.831, 2.153, 5.924], [0.419, 1.604, 12.207], [10.235, 6.487, 9.759], [4.55, 7.909, 7.434], [4.696, 1.36, 10.534], [6.599, 3.22, 7.982], [0.977, 0.293, 7.896], [2.572, 4.368, 8.115], [7.803, 2.402, 11.923], [0.147, 10.157, 9.121], [0.446, 4.713, 15.189], [7.208, 9.045, 10.485], [10.41, 6.859, 5.292], [5.077, 8.087, 12.106], [3.802, 6.824, 6.469], [7.84, 2.428, 10.274], [9.294, 2.764, 6.358], [8.01, 4.879, 9.589], [5.089, 1.95, 6.086], [5.68, 8.403, 10.648], [2.542, 4.08, 9.715], [7.906, 3.385, 8.959], [1.41, 2.809, 11.764], [3.947, 0.714, 7.987], [4.548, 10.458, 12.974], [9.305, 6.053, 7.509], [0.915, 8.91, 9.781], [6.349, 5.993, 7.464], [10.331, 4.04, 10.34], [4.971, 1.322, 12.168], [7.565, 9.588, 8.958], [6.233, 4.165, 5.527], [0.144, 8.57, 12.347], [6.339, 5.727, 5.857], [6.504, 0.295, 8.732], [4.94, 0.391, 9.248], [1.124, 9.293, 11.367], [2.498, 0.951, 5.842], [7.126, 8.416, 7.939], [6.422, 2.822, 6.395], [9.533, 4.225, 5.632], [9.458, 4.099, 14.751], [5.687, 7.061, 9.744], [1.489, 5.528, 11.735], [4.663, 9.41, 9.859], [5.906, 7.376, 8.169], [3.823, 0.229, 17.851], [8.976, 2.501, 19.523], [8.687, 1.472, 17.648], [8.863, 7.023, 23.279], [7.17, 5.18, 18.121], [1.859, 8.277, 21.695], [5.306, 3.961, 18.007], [1.862, 0.302, 21.889], [3.612, 9.689, 22.178], [5.362, 8.277, 21.697], [8.755, 8.091, 15.779], [0.115, 5.873, 23.702], [3.612, 3.066, 23.65], [8.862, 5.55, 21.893], [0.112, 8.313, 23.651], [5.36, 3.026, 21.693], [7.108, 3.065, 23.649], [7.111, 8.315, 23.654], [3.613, 0.626, 23.703], [3.689, 9.653, 19.937], [3.711, 4.176, 20.103], [7.082, 9.097, 19.987], [3.612, 4.438, 22.178], [0.112, 9.688, 22.181], [1.889, 4.49, 18.248], [0.104, 5.614, 16.5], [0.113, 3.064, 23.648], [7.111, 0.626, 23.708], [1.862, 3.028, 21.693], [5.625, 1.313, 17.868], [0.324, 1.759, 19.463], [3.613, 5.875, 23.706], [3.546, 8.269, 14.277], [8.861, 8.277, 21.697], [5.364, 0.302, 21.889], [2.739, 2.159, 14.49], [7.047, 4.079, 16.254], [5.361, 5.552, 21.89], [1.228, 5.847, 14.324], [7.112, 9.688, 22.183], [4.083, 3.681, 15.18], [1.864, 7.022, 23.277], [5.497, 2.672, 19.613], [8.618, 9.115, 17.66], [8.528, 2.804, 16.147], [8.861, 0.301, 21.894], [7.583, 6.66, 16.653], [5.363, 1.773, 23.277], [5.716, 6.625, 18.338], [8.862, 1.773, 23.278], [5.361, 7.023, 23.279], [7.11, 5.876, 23.703], [3.451, 1.764, 19.132], [5.759, 7.489, 16.32], [7.197, 1.666, 19.912], [0.113, 0.625, 23.704], [1.863, 1.774, 23.276], [0.698, 7.323, 18.493], [1.348, 3.37, 15.292], [1.923, 8.546, 19.535], [7.11, 4.439, 22.178], [0.083, 9.352, 20.085], [0.113, 4.438, 22.178], [7.006, 9.032, 15.585], [7.021, 4.242, 19.95], [0.068, 4.238, 20.1], [8.883, 8.383, 19.479], [1.865, 5.552, 21.886], [0.016, 5.451, 18.471], [3.608, 8.316, 23.648], [8.861, 3.027, 21.694], [1.878, 2.979, 19.62], [3.985, 6.344, 16.334], [3.58, 1.19, 16.041], [9.042, 6.868, 14.225], [8.986, 3.962, 17.963], [5.43, 2.708, 16.285], [3.766, 5.418, 18.418], [7.821, 5.333, 13.81], [1.213, 1.059, 13.496], [6.036, 6.266, 14.535], [3.355, 7.105, 19.398], [5.201, 8.235, 19.579], [1.736, 7.908, 16.129], [5.201, 9.168, 17.582], [0.12, 6.665, 12.81], [3.986, 5.638, 14.275], [7.19, 0.085, 17.16], [9.323, 1.861, 12.362], [8.708, 6.407, 19.061], [2.234, 9.471, 17.692], [7.07, 1.557, 15.635]]}, "structure_after_r2SCAN": {"cell_angstrom": [10.5, 10.5, 29.0], "elements": "Si O O O O O O O O O Si Si O Si O O O O O Si O O Si Si Si O O Si O O O O O Si Si Si Si O O O Si O Si O O Si O Si O O O O O O O Si Si O O Si O Si Si O O Si O O O O O Si Hf Hf O Hf Hf O O O Hf O Hf O O O O O O O O O O O Hf Hf O O O O O O O O O O O Hf O O O Hf O Hf Hf O Hf O O Hf O Hf Hf O O Hf O O Hf O O Hf Hf O Hf O O O Hf O Hf O O Hf O O O O Sc Sc Sc O O O Sc Bi O Sc Bi Sc O O O O", "tags": "01001000000011111010000110011010001111010101011010101011001001100001111011121212221222222221112211222112122112121211121212221112211121211112122111111111111111111111", "positions_angstrom": [[1.001, 0.464, 6.29], [0.556, 0.378, 10.828], [0.733, 9.462, 5.664], [10.414, 1.648, 5.949], [2.673, 9.169, 11.756], [9.079, 9.995, 8.627], [3.467, 5.588, 7.502], [7.79, 6.24, 5.302], [2.524, 7.428, 5.677], [0.857, 7.606, 7.615], [3.625, 1.691, 6.754], [9.263, 5.832, 5.885], [7.584, 3.612, 12.751], [3.908, 9.11, 12.824], [4.186, 2.589, 12.731], [6.644, 1.292, 12.222], [9.14, 5.669, 11.952], [1.061, 4.887, 7.852], [0.514, 8.774, 15.257], [0.24, 6.236, 8.245], [2.949, 3.075, 7.24], [9.174, 3.035, 7.982], [0.988, 7.881, 6.013], [9.372, 5.25, 10.436], [1.437, 4.134, 10.816], [4.939, 6.402, 5.354], [7.831, 2.153, 5.924], [0.516, 1.553, 12.175], [10.237, 6.475, 9.754], [4.55, 7.909, 7.434], [4.718, 1.413, 10.443], [6.599, 3.22, 7.982], [0.977, 0.293, 7.896], [2.572, 4.368, 8.115], [7.899, 2.304, 11.903], [0.151, 10.156, 9.118], [0.881, 4.597, 14.98], [7.228, 9.053, 10.481], [10.41, 6.859, 5.292], [5.137, 8.256, 12.134], [3.802, 6.824, 6.469], [7.902, 2.399, 10.258], [9.294, 2.764, 6.358], [8.031, 4.864, 9.612], [5.089, 1.95, 6.086], [5.702, 8.436, 10.642], [2.611, 3.981, 9.673], [7.906, 3.385, 8.959], [1.446, 2.794, 11.732], [3.947, 0.714, 7.987], [4.394, 10.664, 12.937], [9.305, 6.053, 7.509], [0.924, 8.885, 9.722], [6.349, 5.993, 7.464], [10.397, 3.993, 10.248], [5.034, 1.416, 12.042], [7.565, 9.588, 8.958], [6.233, 4.165, 5.527], [0.179, 8.526, 12.264], [6.339, 5.727, 5.857], [6.504, 0.295, 8.732], [4.948, 0.388, 9.214], [1.151, 9.266, 11.298], [2.498, 0.951, 5.842], [7.126, 8.416, 7.939], [6.422, 2.822, 6.395], [9.533, 4.225, 5.632], [9.945, 3.914, 14.504], [5.683, 7.083, 9.755], [1.608, 5.525, 11.538], [4.672, 9.424, 9.849], [5.906, 7.376, 8.169], [4.29, 0.034, 17.639], [9.486, 2.31, 19.262], [9.214, 1.27, 17.379], [9.388, 6.798, 23.014], [7.668, 4.986, 17.858], [2.384, 8.052, 21.43], [5.836, 3.76, 17.73], [2.387, 0.077, 21.625], [4.137, 9.464, 21.914], [5.886, 8.052, 21.432], [9.228, 7.993, 15.607], [0.64, 5.648, 23.438], [4.137, 2.841, 23.385], [9.387, 5.325, 21.628], [0.637, 8.088, 23.387], [5.885, 2.801, 21.429], [7.633, 2.84, 23.384], [7.636, 8.09, 23.39], [4.138, 0.401, 23.438], [4.196, 9.453, 19.685], [4.239, 3.979, 19.826], [7.615, 8.875, 19.723], [4.137, 4.213, 21.914], [0.637, 9.462, 21.916], [2.37, 4.328, 18.002], [0.51, 5.482, 16.287], [0.638, 2.839, 23.383], [7.636, 0.4, 23.443], [2.387, 2.802, 21.429], [6.085, 1.124, 17.605], [0.84, 1.579, 19.146], [4.138, 5.65, 23.441], [3.589, 8.43, 14.231], [9.386, 8.052, 21.432], [5.889, 0.076, 21.624], [3.079, 1.989, 14.343], [7.562, 3.92, 15.912], [5.886, 5.327, 21.625], [1.647, 5.728, 14.104], [7.636, 9.463, 21.918], [4.514, 3.506, 15.053], [2.388, 6.797, 23.012], [6.006, 2.476, 19.352], [9.137, 8.926, 17.465], [9.039, 2.589, 15.88], [9.386, 0.076, 21.629], [8.036, 6.491, 16.408], [5.888, 1.548, 23.012], [6.187, 6.414, 18.093], [9.387, 1.548, 23.014], [5.886, 6.798, 23.014], [7.635, 5.651, 23.438], [3.948, 1.567, 18.917], [6.229, 7.335, 16.128], [7.706, 1.445, 19.594], [0.638, 0.4, 23.439], [2.388, 1.549, 23.012], [1.039, 7.128, 18.457], [1.802, 3.27, 15.158], [2.411, 8.353, 19.293], [7.635, 4.214, 21.914], [0.599, 9.217, 19.845], [0.638, 4.213, 21.913], [7.474, 8.898, 15.403], [7.534, 4.018, 19.687], [0.554, 4.014, 19.844], [9.449, 8.136, 19.255], [2.39, 5.327, 21.622], [0.478, 5.249, 18.24], [4.133, 8.091, 23.384], [9.386, 2.802, 21.43], [2.378, 2.793, 19.354], [4.417, 6.218, 16.096], [3.972, 1.02, 15.85], [9.458, 6.646, 14.175], [9.462, 3.75, 17.682], [5.932, 2.52, 16.045], [4.256, 5.23, 18.157], [8.151, 5.151, 13.875], [1.39, 0.98, 13.396], [6.391, 6.174, 14.325], [3.829, 6.914, 19.114], [5.718, 8.035, 19.33], [2.191, 7.777, 15.844], [5.674, 8.98, 17.371], [0.339, 6.602, 12.702], [4.398, 5.384, 14.099], [7.69, -0.076, 17.007], [9.406, 1.726, 12.334], [9.14, 6.172, 18.814], [2.701, 9.276, 17.45], [7.566, 1.358, 15.417]]}, "run_times": ["melt and quench of 2 cells with the learned potential PET-MAD, 64 runs (164 atoms): 3,296 to 5,388 s each on 4 vCPUs (AMD EPYC).", "r²SCAN relaxation, 126 runs (164 atoms): 92 to 1,962 s each on 16 vCPUs (AMD EPYC, Intel Xeon).", "HSE06 single point, 4 runs (164 atoms): 405 to 858 s each on 16 vCPUs (AMD EPYC, Intel Xeon)."]}